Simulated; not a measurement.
{"formula": "Sc4SeS3", "space_group": "Cmmm", "property": "band gap", "method": {"name": "HSE06, without phonons or spin–orbit coupling", "program": "dft", "known_error": "In our tests HSE06 closed several narrow gaps, of up to 0.3 eV, and an optical one of 0.75 eV. A zero can also be false where the real crystal has a lower symmetry."}, "notes": ["The calculation keeps the crystal's symmetry, so it could miss a gap that needs orbitals or charges to order, or atoms to pair."], "caution": "The crystal's structure or ground state is in some doubt; see the notes after the results.", "structure": {"cell": {"a": 7.481, "b": 10.55, "c": 3.724}, "sites": [["Sc", "4g", 0.2283, 0, 0], ["Sc", "4j", 0, 0.2384, 0.5], ["Se", "2c", 0.5, 0, 0.5], ["S", "2d", 0, 0, 0.5], ["S", "4e", 0.25, 0.25, 0]], "relaxed_in": "r²SCAN", "starting_structure": "a calculated one from the Alexandria database"}, "values": {"band_gap_eV": 0.0}, "ground_state": {"method": "r²SCAN", "program": "dft", "energy_above_hull_meV_per_atom": 32, "band_gap_eV": 0.0, "magnetic_order": "none"}, "notes_on_the_results": {"notes": ["The remaining notes are on the crystal's structure and ground state.", "Another structure of this formula, one built by analogy with a form of Y₄SeS₃, in space group P6_3/mmc, lies 21 meV per atom below the crystal."]}, "run_times": {"this_property": ["HSE06 single point with band energies (8 atoms, 147 k-points, bands at 10 k-points): 2.8 min on 16 vCPUs (AMD EPYC)."]}}